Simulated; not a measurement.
{"property": "binding of a point defect to a dislocation", "host": "Si", "host_structure": "diamond-cubic", "dislocation": "90° Shockley partial", "burgers_vector": "1/6⟨112⟩, 2.22 Å long", "line": "⟨110⟩", "glide_plane": "{111}", "form": "glide set, with the double-period reconstruction", "defect": "interstitial N", "series": ["Interstitials at the 90° Shockley partial (double period) in Si, by defect", "Interstitial N at the dislocations of Si, by dislocation", "Interstitial N at the 90° Shockley partial (double period) in diamond-cubic elements, by host"], "definition": "The defect's energy in the perfect crystal less that at its best place found at the core, each over the same cell without it, so that a positive value means attraction. The defect is defined by the atoms added and removed, and may take any shape. The main value has the Fermi level at the middle of each method's own gap, and on each side the charge that HSE06 makes stable there, among those found. The cores' own bands keep their filling.", "cell": "A periodic cell of 576 atoms, 15.4 Å long along the line, has two straight dislocations of opposite sign, joined by a ribbon of intrinsic stacking fault. Each lies 19 Å from the nearest other, and the cell was strained to cancel its mean stress, except along the line. One dislocation takes the defect.", "method": "Plane-wave PAW DFT in our DFT code, at 0 K, with no vibrations or spin–orbit coupling. Every run has a cutoff of 330 eV (the middle of its fade, and below the program's default for many elements) and Gaussian smearing of 0.01 eV. r²SCAN relaxed the structures, at its own lattice. The values in HSE06 and a dielectric-dependent r²SCAN hybrid (8.5% exact exchange, which is 1/ε∞ in r²SCAN) are single points on those. Each supercell's energy follows our DFT code's search for lower electronic states, magnetic ones included. The reference is a perfect supercell of 576 atoms with the same length along the line. Forces are under 0.02 eV/Å, at the k-point (¼, ¼, ¼). Charged cells have Kumagai and Oba's correction, with r²SCAN's static permittivity (a mean of 11.7), and the two cells are aligned by the potential at the atoms farthest from the cores. A charge counts only where our own test finds its carriers bound to the defect, and not spread through the cell or along a core. A carrier that only a hybrid's own relaxation would trap is missed.", "search": "At the core the learned potential PET-MAD made 96 relaxations, from unlike hollows and other places and from random leaps. At each charge of the main search another learned potential relaxed 76 starts. In 112 more in all, the interstitial had changed places with a near atom. DFT relaxed 12 structures: the lowest of those, and at other charges its own lowest. The perfect crystal was searched likewise, with 10 in DFT.", "known_errors": "This kind of calculation missed its small check against measurements. In Si, r²SCAN binds neutral O 44% and neutral B 90% more strongly than measured, and neutral Au 53% more weakly, though measurements average over sites. A weaker check of sites, mostly against images of nitride alloys, passed with 9 of 10: in eight cases in GaN, AlN and diamond (four from one experiment) r²SCAN puts the solute on the observed side of the core, as its size alone would, and in GaN it picks the dislocation that gathers more Al, but not the one that gathers more Mg. Binding energies in other hosts, and the charge levels, are unchecked. In 15 repeats, a cell with 1.8 times the atoms changed r²SCAN's binding by 0.025 eV (3%) on average, and by up to 0.08 eV (20%) for a charged dopant in GaAs. In 5, a longer line changed it by 0.016 eV (1%) on average. In 29 random cases, two searches from different seeds, one twice as wide and neither with exchanges of atoms, gave main values within 0.05 eV in 25. For a vacancy and an interstitial in SiC they differed by 0.6 and 0.7 eV (19 and 66%). In 6 cases the energy at some charge differed by over 0.1 eV, so the other charges and the levels are less sure. On 67 bindings in 14 semiconductors, r²SCAN in VASP differed by 0.024 eV (2%) on average, and at most by 0.18 eV (43%), for Cu in InP. That leaves out five in which VASP ended in another spin state, and those in which it gave no value. In 58 tests of r²SCAN, PBEsol and RPBE on small cells, these settings gave forces within 0.5% of those at 600 eV with the default cores.", "charge": {"at_the_core": 0, "in_the_perfect_crystal": 0}, "binding_energy_eV": {"r²SCAN": 1.72, "HSE06": 1.73, "dielectric-dependent r²SCAN hybrid": 1.76}, "agreement": "All find attraction. They span 0.04 eV, or 2% of their mean size.", "by_charge": {"+1": {"r²SCAN at the core": "3 Si at 1.74–1.77 Å, 0.0 μB", "r²SCAN in the perfect crystal": "3 Si at 1.69–1.78 Å, 0.0 μB", "binding_eV": {"r²SCAN": 1.71, "HSE06": 1.7}}, "0": {"r²SCAN at the core": "3 Si at 1.76–1.77 Å, 1.0 μB", "r²SCAN in the perfect crystal": "3 Si at 1.72–1.77 Å, 1.0 μB", "binding_eV": {"r²SCAN": 1.72, "HSE06": 1.73}}, "−1": {"r²SCAN at the core": "3 Si at 1.75–1.81 Å, 0.0 μB", "r²SCAN in the perfect crystal": "2 Si at 1.64 Å, 0.0 μB", "binding_eV": {"r²SCAN": 1.52, "HSE06": 1.56}}, "−3": {"r²SCAN at the core": "not calculated", "r²SCAN in the perfect crystal": "leaves electrons in a band"}}, "charge_levels": {"about": "Transitions between the charges that count, in eV above the perfect crystal's valence edge, so with no shallow, hydrogen-like ones. HSE06 has only the charges that r²SCAN makes stable in or near its gap, at the core or in the crystal. The core's are given only within the window in which the clean core stays neutral, as judged by the clean array's bands and by opening a bond to trap two carriers.", "r²SCAN": {"crystal's_gap": 0.77, "in_the_perfect_crystal": {"+1/0": 0.24, "0/−1": 0.57}, "window": [0.07, 0.59], "at_the_core": {"+1/0": 0.23}, "binding_eV_with_the_Fermi_level_at_the_window's_ends": [1.71, 1.7]}, "HSE06": {"crystal's_gap": 1.15, "in_the_perfect_crystal": {"+1/0": 0.52, "0/−1": 0.87}, "window": [0.09, 0.97], "at_the_core": {"+1/0": 0.48}, "binding_eV_with_the_Fermi_level_at_the_window's_ends": [1.7, 1.63]}}, "by_place": {"about": "r²SCAN's binding at each unlike place that it relaxed, with the charge −1 there and in the perfect crystal. It leaves out 1 where the defect didn't hold that charge or the other dislocation changed, which may be lower.", "columns": ["x from the core's middle (Å)", "y", "the clean site's volume (% over the crystal's)", "nearest atoms", "binding (eV)"], "rows": [[-0.9, -0.2, 2.0, "3 Si at 1.75–1.81 Å", 1.52], [-2.1, -0.1, 1.0, "3 Si at 1.75–1.78 Å", 1.5], [0.9, -0.2, 1.6, "3 Si at 1.75–1.81 Å", 1.48], [1.1, 2.3, 2.7, "3 Si at 1.75–1.77 Å", 1.3]]}, "structures_in_r²SCAN": {"about": "Of the main states. Atoms are given in Å from the guest, with z along the line, and at the core y normal to {111}. The crystal's nearest neighbours are 2.36 Å apart. An interstitial's clean site is the six nearest atoms of the clean cell. A Löwdin charge depends on its basis, and suits only a comparison of the two places.", "clean_core": {"period_ang": 7.7, "in_7.70_ang_of_line": {"rings_of_3_4_5_or_7_atoms": {"5": 4, "7": 8}, "atoms_without_their_four_usual_neighbours": {}}, "shortest_and_longest_bonds_ang": {"Si–Si": [2.31, 2.46]}, "least_and_greatest_bond_angle_deg": [94, 134]}, "at_the_core": {"ang_from_the_core's_middle": 1.0, "side": "level with its middle", "clean_site's_Voronoi_volume_percent_over_the_crystal's": 2.0, "electron's_potential_energy_at_the_clean_site_over_the_far_atoms'_eV": -0.08, "nearest_atoms": "3 Si at 1.76–1.77 Å", "host_atoms_that_moved_over_0.3_bonds": 1, "Lowdin_charge_e": -0.92, "moment_added_to_the_cell_muB": 1.0, "guest's_Hirshfeld_moment_muB": 0.03, "atoms": ["N 0.00 0.00 0.00", "Si 1.34 0.76 0.85", "Si -1.74 -0.19 0.19", "Si 0.92 -0.35 -1.47", "Si 1.01 -2.65 -1.63", "Si 1.04 3.09 0.39", "Si -2.20 -2.48 0.27", "Si 1.57 -0.25 2.98", "Si -2.91 0.73 -1.65", "Si 0.28 0.73 -3.42", "Si 1.04 -2.48 2.32", "Si 3.56 -0.09 0.14", "Si -2.82 0.73 2.10", "Si -1.20 -3.32 -1.66", "Si 2.01 -3.34 0.36", "Si -1.16 -3.23 2.23", "Si -1.93 -0.06 -3.62", "Si -0.23 3.80 -1.55"]}, "in_the_perfect_crystal": {"nearest_atoms": "3 Si at 1.72–1.77 Å", "host_atoms_that_moved_over_0.3_bonds": 1, "Lowdin_charge_e": -0.94, "moment_added_to_the_cell_muB": 1.0, "guest's_Hirshfeld_moment_muB": 0.04, "relaxation_volume_from_the_cell's_pressure_ang3": 4.6, "atoms": ["N 0.00 0.00 0.00", "Si -0.79 -0.72 -1.36", "Si 0.70 -1.07 1.21", "Si -0.25 1.71 -0.41", "Si -0.44 -0.56 3.18", "Si 2.98 -0.56 1.23", "Si 1.88 2.60 -0.68", "Si -1.55 2.59 1.30", "Si 0.71 -1.53 -2.88", "Si -2.86 -1.52 -0.82", "Si -1.44 2.31 -2.47", "Si 2.98 1.79 1.24", "Si -0.43 1.79 3.21", "Si 0.62 -3.53 1.07", "Si 2.88 -0.61 -2.65", "Si -3.76 -0.61 1.17"]}}, "run_times": ["r²SCAN relaxation of the host alone in the dipole's cell, with a search for lower electronic states, in our DFT code (576 atoms): 339 s on 32 vCPUs (AMD EPYC).", "a search of a defect's sites and shapes, with the learned potential PET-MAD, 2 runs (576 atoms): 247 to 736 s each on 16 vCPUs (AMD EPYC, Intel Xeon).", "r²SCAN relaxation of the defect in the dipole's cell, with a search for lower electronic states, in our DFT code, 12 runs (577 atoms): 377 to 2,654 s each on 32 vCPUs (AMD EPYC).", "relaxations with a learned potential, and not DFT, 16 runs (577 atoms): 6 to 28 s each on one shared H100.", "r²SCAN relaxation of the host after the guest has left, in the dipole's cell, with a search for lower electronic states, in our DFT code, 2 runs (576 atoms): 350 to 408 s each on 32 vCPUs (AMD EPYC).", "HSE06 single point of the defect in the dipole's cell, with a search for lower electronic states, in our DFT code, 3 runs (577 atoms): 45 to 49 s each on one H200.", "HSE06 single point of the host alone in the dipole's cell, with a search for lower electronic states, in our DFT code (576 atoms): 44 s on one H200.", "r²SCAN relaxation of carriers that the clean core traps, in the dipole's cell, with a search for lower electronic states, in our DFT code, 2 runs (576 atoms): 328 to 339 s each on 32 vCPUs (AMD EPYC).", "dielectric-dependent r²SCAN hybrid single point of the defect in the dipole's cell, with a search for lower electronic states, in our DFT code (577 atoms): 68 s on one H100.", "dielectric-dependent r²SCAN hybrid single point of the host alone in the dipole's cell, with a search for lower electronic states, in our DFT code (576 atoms): 54 s on one H200.", "r²SCAN relaxation of the host alone in the perfect supercell, with a search for lower electronic states, in our DFT code (576 atoms): 321 s on 32 vCPUs (AMD EPYC).", "r²SCAN relaxation of the defect in the perfect supercell, with a search for lower electronic states, in our DFT code, 8 runs (577 atoms): 359 to 2,546 s each on 32 vCPUs (AMD EPYC).", "r²SCAN relaxation of the defect in the perfect supercell, with a search for lower electronic states, in our DFT code, 2 runs (577 atoms): 36 to 65 s each on one H100.", "HSE06 single point of the defect in the perfect supercell, with a search for lower electronic states, in our DFT code (577 atoms): 42 s on one H200.", "HSE06 single point of the host alone in the perfect supercell, with a search for lower electronic states, in our DFT code (576 atoms): 47 s on one H100.", "HSE06 single point of the defect in the perfect supercell, with a search for lower electronic states, in our DFT code, 2 runs (577 atoms): 51 to 54 s each on one H100.", "dielectric-dependent r²SCAN hybrid single point of the defect in the perfect supercell, with a search for lower electronic states, in our DFT code (577 atoms): 63 s on one H200.", "dielectric-dependent r²SCAN hybrid single point of the host alone in the perfect supercell, with a search for lower electronic states, in our DFT code (576 atoms): 56 s on one H200."]}